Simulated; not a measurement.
{"material": "amorphous Si₂Tb₂O₇ on GaN", "family": "amorphous insulators on GaN and silicon carbide", "design": {"channel": "GaN", "host": "Si", "guest": "Tb", "share": 0.5, "nitrogen": 0}, "what": "one cell of amorphous Si₂Tb₂O₇", "formula": "Tb20O70Si20", "method": "Quenched from the melt with the learned potential PET-MAD, which also gave the vibrations, and relaxed with its cell in r²SCAN (our DFT code). The gap with vibrations is from one snapshot, so its difference from the gap at rest is noisy. A gap is at Γ. It passes over one filled level for every 20 anions, and up to as many empty ones that are spread over fewer than ten atoms. The optical permittivity is from r²SCAN in VASP.", "check_against_measurements": {"summary": "Barriers for holes were compared with 18 photoemission values from three groups, mostly of simple oxides on GaN. A change of insulator within one group's values was 0.63 eV off, against 1.03 eV for predicting no change, but among the metal oxides alone it was hardly better than predicting no change. Barriers for electrons failed the same check (1.6 eV off, no better than no change), and oxynitrides, the interface's own dipole and the other properties are unchecked.", "properties": {"barrier for holes": {"bar": "missed, with an error in a change of 0.63 eV, where 0.5 was allowed and predicting no change gives 1.03", "least_change_taken_as_resolved": "0.65 eV"}}, "failed": {"barrier for electrons": "an error in a change of 1.63 eV, against a bar of 0.50 and 1.60 for predicting no change"}}, "known_limit": "Against 12 measured cases on GaN and SiC, ten of this method's conduction edges were within about 0.8 eV, as often high as low. MgO's was about 3 eV too low, and that of an oxide of Al and Ti 1.5 eV too high. So a change in the barrier for electrons between insulators was no better than predicting none. Where our DFT code holds a lanthanide's 4f shell in the core, it uses pslibrary's PAW files with an added f projector. That projector was set by agreement with VASP, so a repeat in VASP isn't wholly independent.", "caveats": ["The learned potential treated Tb as Y. DFT has Tb with its 4f shell in the core, so the edges leave out any 4f levels.", "By our own rule, a cell is partly crystallised if its cations' strongest Bragg peak is over half a perfect crystal's. Glassy ones have 0.15 to 0.4 of it, and some lie between.", "The hybrid's gaps of these glasses can miss those of real films by about 2 eV either way. Silica's is 9.9 eV against a measured 8.9 (Afanas'ev and Stesmans, 2000), and MgO's barriers on GaN are 2.3 eV for holes and 0.1 for electrons, against a measured 1.2 and 2.8 (Supardan and colleagues, 2019)."], "quench_ps": 14.1, "partly_crystallised": false, "density_g_cm3": 5.414, "optical_permittivity_zz": 2.988, "gap_ev": {"r2scan": 5.003, "hse06": 6.073, "dielectric_dependent_pbe0": 7.624, "dielectric_dependent_pbe0_with_vibrations": 7.367}, "cations": {"Si": {"anions_around": 4.0, "median_bond_angstrom": 1.626}, "Tb": {"anions_around": 7.0, "median_bond_angstrom": 2.344}}, "largest_force_left_ev_angstrom": 0.046, "structure_from_learned_potential": {"lattice_angstrom": [[11.503, 0.0, 0.0], [0.0, 11.503, 0.0], [0.0, 0.0, 11.503]], "sites_fractional": [["O", 0.2706, 0.6845, 0.8973], ["Tb", 0.3612, 0.8419, 0.2993], ["O", 0.394, 0.9101, 0.9196], ["O", 0.218, 0.3538, 0.6524], ["O", 0.4907, 0.2184, 0.4555], ["Tb", 0.1209, 0.3772, 0.9822], ["Tb", 0.5966, 0.2682, 0.0886], ["Tb", 0.9616, 0.9916, 0.7628], ["Tb", 0.4571, 0.1118, 0.6266], ["O", 0.3225, 0.4486, 0.2718], ["Si", 0.9814, 0.6499, 0.9205], ["O", 0.6551, 0.4478, 0.9781], ["O", 0.7575, 0.337, 0.1697], ["O", 0.8089, 0.8615, 0.7151], ["O", 0.095, 0.0053, 0.5874], ["O", 0.24, 0.5609, 0.6134], ["Si", 0.3173, 0.4514, 0.6646], ["O", 0.2645, 0.2493, 0.9733], ["O", 0.5471, 0.7817, 0.326], ["O", 0.0208, 0.5391, 0.9985], ["Si", 0.8619, 0.6028, 0.3392], ["Si", 0.4487, 0.1418, 0.3428], ["Si", 0.8716, 0.4208, 0.5082], ["O", 0.1863, 0.819, 0.2035], ["O", 0.8085, 0.0559, 0.2764], ["O", 0.4544, 0.9279, 0.149], ["O", 0.7669, 0.8389, 0.2902], ["Si", 0.3882, 0.2073, 0.916], ["O", 0.3427, 0.4764, 0.8023], ["O", 0.7323, 0.1367, 0.0292], ["Tb", 0.2688, 0.8544, 0.7938], ["Si", 0.5953, 0.6681, 0.3876], ["O", 0.9017, 0.171, 0.7969], ["O", 0.8377, 0.6549, 0.9258], ["O", 0.2673, 0.4992, 0.0146], ["Tb", 0.8765, 0.1901, 0.1542], ["O", 0.2816, 0.1255, 0.5338], ["Si", 0.5444, 0.6985, 0.6593], ["O", 0.0197, 0.3737, 0.8089], ["O", 0.8872, 0.0683, 0.5821], ["Si", 0.8725, 0.9308, 0.2947], ["O", 0.1813, 0.7724, 0.6296], ["O", 0.7223, 0.613, 0.3672], ["O", 0.6461, 0.0329, 0.6399], ["Tb", 0.5655, 0.3799, 0.4882], ["Si", 0.2824, 0.6943, 0.5768], ["Si", 0.9897, 0.0419, 0.491], ["Si", 0.7475, 0.0055, 0.9756], ["O", 0.0321, 0.1435, 0.4075], ["O", 0.3339, 0.947, 0.6359], ["O", 0.9157, 0.3163, 0.9896], ["Tb", 0.8093, 0.6645, 0.7257], ["O", 0.6941, 0.9178, 0.072], ["Si", 0.6809, 0.9275, 0.7262], ["Tb", 0.8253, 0.4798, 0.0702], ["O", 0.8831, 0.9686, 0.952], ["O", 0.8767, 0.6126, 0.199], ["O", 0.3201, 0.1834, 0.3073], ["O", 0.6643, 0.6398, 0.0904], ["O", 0.1334, 0.5874, 0.2544], ["O", 0.4874, 0.3083, 0.9262], ["O", 0.6776, 0.9907, 0.8532], ["O", 0.8906, 0.4673, 0.377], ["Tb", 0.1907, 0.6681, 0.0946], ["Si", 0.2368, 0.9914, 0.5424], ["O", 0.5081, 0.4741, 0.1453], ["O", 0.9767, 0.342, 0.5609], ["O", 0.5479, 0.1632, 0.2416], ["O", 0.9514, 0.8883, 0.1867], ["O", 0.5867, 0.274, 0.6615], ["Tb", 0.1544, 0.259, 0.4909], ["O", 0.2563, 0.0108, 0.0757], ["Si", 0.9012, 0.3032, 0.8476], ["Tb", 0.8122, 0.7705, 0.1004], ["O", 0.4446, 0.1172, 0.0161], ["O", 0.0316, 0.757, 0.9957], ["Tb", 0.6173, 0.96, 0.2508], ["O", 0.5087, 0.5529, 0.3579], ["O", 0.3812, 0.1571, 0.7884], ["O", 0.7806, 0.354, 0.7911], ["O", 0.8722, 0.5316, 0.6013], ["Tb", 0.0749, 0.9462, 0.0478], ["O", 0.1145, 0.9456, 0.8536], ["O", 0.0471, 0.127, 0.1107], ["Si", 0.4218, 0.5416, 0.2407], ["O", 0.9586, 0.9271, 0.4103], ["Tb", 0.7638, 0.2021, 0.6491], ["O", 0.478, 0.5834, 0.9431], ["O", 0.2234, 0.9242, 0.4205], ["O", 0.4029, 0.703, 0.6598], ["O", 0.5883, 0.821, 0.714], ["O", 0.6194, 0.5989, 0.7297], ["Tb", 0.2209, 0.1806, 0.1535], ["Si", 0.3904, 0.9822, 0.0366], ["Tb", 0.1062, 0.767, 0.3695], ["Si", 0.1781, 0.4563, 0.2791], ["O", 0.5909, 0.6826, 0.5285], ["Si", 0.5746, 0.5482, 0.0409], ["O", 0.4436, 0.4471, 0.6109], ["O", 1.0, 0.6379, 0.7807], ["O", 0.1484, 0.4198, 0.4091], ["O", 0.9439, 0.6873, 0.4115], ["O", 0.7523, 0.3463, 0.5132], ["Tb", 0.0582, 0.4879, 0.6624], ["Si", 0.3397, 0.5645, 0.914], ["O", 0.4653, 0.0052, 0.3779], ["O", 0.1311, 0.3624, 0.1795], ["Tb", 0.5806, 0.4105, 0.7939], ["O", 0.3737, 0.6617, 0.1906], ["O", 0.295, 0.7039, 0.4386]]}, "structure_after_r2scan": {"lattice_angstrom": [[11.521, 0.012, -0.569], [0.012, 11.809, 0.15], [-0.569, 0.15, 10.986]], "sites_fractional": [["O", 0.2676, 0.6849, 0.883], ["Tb", 0.3567, 0.8579, 0.277], ["O", 0.3793, 0.9313, 0.8849], ["O", 0.1914, 0.377, 0.6718], ["O", 0.5239, 0.1856, 0.4737], ["Tb", 0.1304, 0.3706, 0.9793], ["Tb", 0.6091, 0.2588, 0.1108], ["Tb", 0.9386, 0.9992, 0.7726], ["Tb", 0.4389, 0.1117, 0.641], ["O", 0.3496, 0.4678, 0.3151], ["Si", 0.9732, 0.6392, 0.9147], ["O", 0.6498, 0.4427, 0.0021], ["O", 0.7813, 0.3221, 0.1828], ["O", 0.8005, 0.8581, 0.708], ["O", 0.0904, 0.0357, 0.5724], ["O", 0.2489, 0.5615, 0.5812], ["Si", 0.307, 0.449, 0.6544], ["O", 0.2682, 0.2371, 0.9966], ["O", 0.5544, 0.8076, 0.3409], ["O", 0.0309, 0.5366, 0.0022], ["Si", 0.8621, 0.6043, 0.3609], ["Si", 0.4999, 0.1456, 0.3328], ["Si", 0.8236, 0.4166, 0.5115], ["O", 0.1876, 0.8068, 0.1868], ["O", 0.8261, 0.0298, 0.244], ["O", 0.4677, 0.8981, 0.1183], ["O", 0.7787, 0.8231, 0.2698], ["Si", 0.382, 0.2093, 0.9249], ["O", 0.3658, 0.4935, 0.7867], ["O", 0.7328, 0.1357, 0.0333], ["Tb", 0.2411, 0.8534, 0.774], ["Si", 0.6102, 0.6987, 0.4137], ["O", 0.902, 0.1841, 0.7901], ["O", 0.8311, 0.6313, 0.918], ["O", 0.2736, 0.4965, 0.9987], ["Tb", 0.9073, 0.1809, 0.1746], ["O", 0.2645, 0.1423, 0.4915], ["Si", 0.5405, 0.7066, 0.6851], ["O", 0.0043, 0.3907, 0.8017], ["O", 0.8677, 0.0675, 0.5769], ["Si", 0.8835, 0.9116, 0.2878], ["O", 0.1732, 0.7615, 0.5933], ["O", 0.7429, 0.6603, 0.4065], ["O", 0.6098, 0.0058, 0.6216], ["Tb", 0.5104, 0.3713, 0.438], ["Si", 0.2864, 0.6945, 0.5603], ["Si", 0.963, 0.0478, 0.4835], ["Si", 0.7609, 0.0171, 0.9736], ["O", 0.9848, 0.1527, 0.3915], ["O", 0.3101, 0.9603, 0.6206], ["O", 0.9299, 0.314, 0.9966], ["Tb", 0.7866, 0.6628, 0.7104], ["O", 0.7039, 0.9081, 0.0363], ["Si", 0.675, 0.9209, 0.7214], ["Tb", 0.8351, 0.4694, 0.088], ["O", 0.9, 0.9914, 0.9742], ["O", 0.8887, 0.6167, 0.2188], ["O", 0.4545, 0.2649, 0.2621], ["O", 0.6793, 0.6357, 0.1005], ["O", 0.1484, 0.5704, 0.2599], ["O", 0.4801, 0.3076, 0.9442], ["O", 0.7165, 0.0173, 0.8255], ["O", 0.8318, 0.4693, 0.3748], ["Tb", 0.1881, 0.6529, 0.0869], ["Si", 0.2195, 0.0119, 0.5116], ["O", 0.5187, 0.492, 0.1742], ["O", 0.9447, 0.3496, 0.5522], ["O", 0.616, 0.1186, 0.2684], ["O", 0.9768, 0.8577, 0.2068], ["O", 0.5713, 0.2342, 0.7169], ["Tb", 0.1121, 0.2556, 0.5278], ["O", 0.2737, 0.9996, 0.0843], ["Si", 0.8982, 0.3117, 0.8447], ["Tb", 0.8239, 0.7576, 0.0842], ["O", 0.4527, 0.1078, 0.0161], ["O", 0.0137, 0.7501, 0.992], ["Tb", 0.6333, 0.9404, 0.2165], ["O", 0.5264, 0.5853, 0.3821], ["O", 0.3466, 0.1766, 0.7875], ["O", 0.7672, 0.3544, 0.797], ["O", 0.8356, 0.5219, 0.6058], ["Tb", 0.087, 0.9405, 0.0607], ["O", 0.1019, 0.9375, 0.8536], ["O", 0.08, 0.1135, 0.1423], ["Si", 0.4341, 0.5635, 0.2575], ["O", 0.9499, 0.9199, 0.4256], ["Tb", 0.7291, 0.1909, 0.6503], ["O", 0.4782, 0.5958, 0.9578], ["O", 0.1998, 0.9376, 0.3914], ["O", 0.4008, 0.7157, 0.6599], ["O", 0.5934, 0.8145, 0.7629], ["O", 0.6019, 0.5914, 0.7415], ["Tb", 0.2574, 0.1644, 0.1867], ["Si", 0.3933, 0.9782, 0.0186], ["Tb", 0.1057, 0.7634, 0.3638], ["Si", 0.2017, 0.4459, 0.2938], ["O", 0.6085, 0.7202, 0.5606], ["Si", 0.5804, 0.5486, 0.0573], ["O", 0.4177, 0.3979, 0.5964], ["O", 0.9883, 0.6426, 0.7698], ["O", 0.1652, 0.3889, 0.4174], ["O", 0.9764, 0.6402, 0.4502], ["O", 0.7029, 0.3472, 0.5167], ["Tb", 0.0378, 0.5139, 0.6365], ["Si", 0.3444, 0.5703, 0.9056], ["O", 0.4038, 0.0484, 0.3089], ["O", 0.1739, 0.3534, 0.1862], ["Tb", 0.5738, 0.3971, 0.8012], ["O", 0.3739, 0.6691, 0.1877], ["O", 0.3063, 0.7231, 0.4217]]}, "run_times": ["r²SCAN and HSE06 on the channel's crystal in our DFT code (4 atoms): 11 s on 16 vCPUs (Intel Xeon).", "melt, quench and vibrations of the glass with PET-MAD, 6 runs (110 atoms): 1,655 to 3,302 s each on 4 vCPUs (AMD EPYC).", "r²SCAN relaxation of the glass in our DFT code, 6 runs (110 atoms): 213 to 869 s each on 16 vCPUs (AMD EPYC, Intel Xeon).", "levels of the glass in our DFT code, once with HSE06 and twice with dielectric-dependent PBE0, 6 runs (110 atoms): 219 to 631 s each on 16 vCPUs (AMD EPYC, Intel Xeon).", "melt and quench of the insulator on the channel with PET-MAD, 10 runs (287 atoms): 1,121 to 1,557 s each on 16 vCPUs (AMD EPYC, Intel Xeon).", "r²SCAN relaxation of the stack in our DFT code, 10 runs (377 atoms): 394 to 1,197 s each on 16 vCPUs (Intel Xeon)."]}